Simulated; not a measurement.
{"formula": "FrV2Br6", "space_group": "C2/m", "property": "magnetic ground state among collinear orders", "method": {"name": "r²SCAN+U+rVV10 (U = 1 eV on V)", "program": "dft", "known_error": "On oxides and halides with a U in our tests, it told rightly whether a magnet has a net moment or is an antiferromagnet in 158 of 184, missed measured ordered moments by 0.3 μB on average, and gave an order to 10 of 11 that really have none."}, "notes": ["The moments are spins alone, and a site's is that within a sphere whose radius is about 0.4 of its atom's shortest bond.", "The values with spin–orbit coupling rest on a further run, with no atom moved and the spins started along c. All the others leave it out.", "The polarisation is averaged over about 0.1 eV.", "Nearly all the compounds of Fr from which the hull is built are copies of like elements' compounds, so a missing competing phase is likelier than usual.", "With a U, an order of the d orbitals can distort a crystal far more than it really does."], "caution": "Some of these results are doubtful; see the notes after them.", "structure": {"cell": {"a": 6.662, "b": 11.558, "c": 8.339, "beta": 90.35}, "sites": [["Fr", "2a", 0, 0, 0], ["V", "4h", 0, 0.3329, 0.5], ["Br", "4i", 0.3708, 0, 0.3204], ["Br", "8j", 0.1815, 0.1815, 0.6764]], "relaxed_in": "r²SCAN+U+rVV10 (U = 1 eV on V)", "starting_structure": "a guess, made by putting other elements into another crystal's structure, with its cell estimated from like compounds, by learned potentials and a fit to DFT's volumes"}, "values": {"magnetic_order": "ferromagnetic", "kind_of_order_is_decided_in_this_method": false, "net_moment_μB_per_formula_unit": 5.0, "magnetisation_T": 0.18, "site_moments_μB": {"V": 2.26}, "spin_polarisation_at_fermi_level_percent": 100, "whole_band_gap_of_the_insulating_spin_eV": 4.56, "with_spin_orbit": {"sizes_of_spin_moments_μB": {"V": 2.26}, "net_spin_moment_μB_per_formula_unit": 5.0}, "without_it_on_the_same_k_points": {"sizes_of_spin_moments_μB": {"V": 2.26}, "net_spin_moment_μB_per_formula_unit": 5.0}, "list_of_orders": [{"order": "parallel spins", "energy_meV_per_magnetic_atom": 0}, {"order": "spins opposed in none of the V–V pairs at 3.84 Å and all at 8.34 Å", "energy_meV_per_magnetic_atom": 0.1}, {"order": "spins opposed in half of the V–V pairs at 3.84 Å and all at 8.34 Å", "energy_meV_per_magnetic_atom": 14.1}, {"order": "spins opposed in half of the V–V pairs at 3.84 Å and none at 8.34 Å", "energy_meV_per_magnetic_atom": 14.2}, {"order": "spins opposed in all of the V–V pairs at 3.84 Å and none at 8.34 Å", "energy_meV_per_magnetic_atom": 22}]}, "ground_state": {"method": "r²SCAN+U+rVV10", "program": "dft", "energy_above_hull_meV_per_atom": 62}, "notes_on_the_results": {"notes": ["By their coarse meshes of k-points, the list's energies can be several meV off.", "The crystal's structure is within 0.1 Å of space group P-31m.", "The crystal's relaxation began in space group P-31m with 9 atoms in the primitive cell, and didn't keep that symmetry.", "The magnetic order is undecided, since the lowest states are too close to rank with confidence. One of them has opposed spins and no net moment, and the values are for another.", "This is the lowest state found from 14 collinear starts. The list's distances and energies, per V, are from rougher runs with fewer k-points, on the structure relaxed from parallel spins. With the full k-points, and relaxed only where that promised a gain, the best other state lies 0.1 meV per V higher. The list leaves out further states, from +17.4 up.", "The electrons with a U may settle in several states, and this is the lowest that a search found in this cell. The orbitals with a U have less symmetry than the starting structure, and the atoms were free to follow. A run that starts from free atoms' orbitals, with high parallel spins, ends instead in another metallic state. Before DFT's relaxation, which may have begun from a structure that a learned potential had relaxed, that lies 11 meV per atom above the lowest state that a search of the orbitals finds.", "It is a half-metal, with its gap in the minority spin.", "The crystal comes out as a metal with its U, which suits insulators: a U favours moments, and an order of charges or orbitals that would open a gap can be missed."]}}